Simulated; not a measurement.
{"step": "BF3* → BF2* + F*", "face": "W(110)", "about": "Part of a network of reactions for the thermal atomic layer deposition of W on itself. The slab was cut from the crystal at rev-vdW-DF2's lattice (a = 3.172 Å), and is 6.7 Å thick, with its lowest 50% of atoms held. In rev-vdW-DF2's tests of this slab with Cl, CO and an adatom, a finer k-mesh than the energies' moved an energy of adsorption by up to 0.04 eV (2.1%), a wider cell (where the site was the same) by 0.010 eV (0.5%), and more held layers by 0.02 eV (0.8%), where the percentages are of those energies' mean size.", "method": "Plane-wave PAW DFT in our DFT code. rev-vdW-DF2 made the structures and vibrations, from starts that learned potentials proposed, and r²SCAN+rVV10, optB88-vdW and RPBE are single points on those structures. optB88-vdW is close kin to rev-vdW-DF2, so their agreement shows little, and RPBE has no dispersion, so it binds large fragments too weakly. A star marks what is adsorbed. Each fragment is alone in its cell on a clean face, where a film that grows is crowded and rough. Energies are electronic, with no zero-point energy unless they say so. The slab is W64, with its lowest 32 atoms held, in a cell of 1.14 nm² by 22.5 Å, with a dipole correction. Its k-mesh is 3×3 for structures and 3×3 for energies, which are extrapolated from a Gaussian smearing of 0.2 eV. Each energy had a search for lower electronic states. rev-vdW-DF2's also tested for a magnet, and the other methods have spin only where it found one. Wavenumbers are with the slab held still, so by the reduced mass the stretch of a bond to one of its atoms is too low, by up to about half where that atom is much the lighter. Reactants and products are each at their lowest found, and apart, from runs that aren't among those timed here. Free molecules and solids were relaxed in rev-vdW-DF2 too, in cells and meshes of their own, and each method has one cutoff for them and the slab. Atoms count as bonded within 1.22 times the sum of their covalent radii plus 0.1 Å, and hollows of different stacking aren't told apart.", "search": "The learned potential PET-MAD began 18 scans and 40 guesses with the bonds half made, and refined the lowest, which it also tried at 24 other places. Another learned potential climbed from 32 copies of the lowest tops. DFT tried 4 of the lowest paths, and a lower one may exist. Moves between sites and conformers are taken to be faster than the step. One calculator jumped between all these structures, which is the likely cause of any warning on its trajectory's energy.", "known_errors": ["Against 15 barriers of small molecules on Ru, Rh, Ir and NiAl, derived from measurements (three are those of functionals that match molecular beams, one of them RPBE), the mean absolute error was 0.41 eV (46% of the mean size) in rev-vdW-DF2, 0.50 (55%) in r²SCAN+rVV10, 0.35 (39%) in optB88-vdW and 0.16 (18%) in RPBE. On average rev-vdW-DF2 put the 7 from the gas 0.56 eV (77%) too low, the 5 splittings on the surface 0.29 eV (31%) too low and the 3 recombinations 0.28 eV (22%) too high. In rev-vdW-DF2, 29 differences between them of over 0.2 eV (0.87 on average) were 58% off, and 86% had the right sign. So rev-vdW-DF2 missed our pass mark (0.2 eV and 25%, with differences under 50% off and 85% right in sign). RPBE met it. Trends between faces are barely tested. No measured case had a halogen, a precursor or a large ligand, or was on Mo or a silicide.", "A random 162 steps were searched again on PET-MAD alone, about three times as hard and from another seed. In rev-vdW-DF2 its top was over 0.1 eV lower (about 14% of a typical barrier) in 24, and that much higher in 11. Only 10 of the lower ones were converged saddles that lead to the products, and those were at most 0.5 eV lower.", "As a test of the program alone, VASP made r²SCAN+rVV10 single points on the same structures for 1099 steps of smaller fragments without spin. Its barriers differed from our DFT code's by a mean 0.004 eV (0.6% of their mean size), and by at most 0.03."], "outcome": "The top is a saddle that was converged on DFT's forces, with a negative curvature along its mode. DFT relaxations from its two sides gave the structures before and after it. Those could stop at 0.05 eV/Å, so either may be a shelf and no true minimum.", "top_above_the_reactants_eV": {"rev-vdW-DF2": 0.32, "r²SCAN+rVV10": 0.4, "optB88-vdW": 0.29, "RPBE": 0.26, "range": "0.14 eV, 44% of their mean size (0.11 eV without RPBE)"}, "top_above_the_free_molecule_eV": {"rev-vdW-DF2": -0.31, "r²SCAN+rVV10": -0.54, "optB88-vdW": -0.34, "RPBE": 0.33, "range": "0.87 eV, 229% of their mean size (0.23 eV without RPBE)", "signs": "differ, but only by RPBE's"}, "reaction_energy_eV": {"rev-vdW-DF2": 0.15, "r²SCAN+rVV10": 0.21, "optB88-vdW": 0.12, "RPBE": 0.09, "range": "0.12 eV, 84% of their mean size (0.09 eV without RPBE)", "signs": "agree"}, "rates": {"about": "By transition-state theory, at kT/h over the highest in free energy of the top and the two sides, with no tunnelling, diffusion or count of equivalent paths. Where two fragments meet, a constant is per site, and is to be multiplied by both coverages. The adsorbate's atoms vibrate harmonically on a rigid slab, with imaginary modes and those under 50 cm⁻¹ raised to that, which understates the entropy of what is loosely bound.", "°C": [200, 300, 400], "forward": {"rev-vdW-DF2_zero_point_change_to_the_top_eV": -0.03, "rev-vdW-DF2_prefactor_over_the_top_at_300_°C_per_s": "8.3e+12", "log10_rate_constant_per_s": {"rev-vdW-DF2": [9.8, 10.4, 10.8], "r²SCAN+rVV10": [9.0, 9.7, 10.2], "optB88-vdW": [10.1, 10.7, 11.0], "RPBE": [10.4, 10.9, 11.2], "range": [1.4, 1.2, 1.0], "range_without_RPBE": [1.1, 1.0, 0.8]}}, "backward": {"rev-vdW-DF2_zero_point_change_to_the_top_eV": 0.0, "rev-vdW-DF2_prefactor_over_the_top_at_300_°C_per_s": "1.2e+12", "log10_rate_constant_per_s": {"rev-vdW-DF2": [10.2, 10.5, 10.8], "r²SCAN+rVV10": [10.1, 10.4, 10.7], "optB88-vdW": [10.2, 10.6, 10.8], "RPBE": [10.3, 10.6, 10.8], "range": [0.2, 0.2, 0.1], "range_without_RPBE": [0.1, 0.2, 0.1]}}, "from_the_gas": {"about": "Of an ideal gas that is trapped at every collision, and then either leaves or takes this step, on 15 sites a nm².", "collisions_per_site_and_s_at_10_Pa": [9800.0, 8900.0, 8200.0], "log10_chance_per_collision": {"rev-vdW-DF2": [-0.3, -0.7, -0.9], "r²SCAN+rVV10": [0.0, 0.0, -0.1], "optB88-vdW": [-0.2, -0.5, -0.7], "RPBE": [-7.0, -6.2, -5.7], "range": [7.0, 6.2, 5.6], "range_without_RPBE": [0.3, 0.7, 0.8]}}}, "in_rev-vdW-DF2": {"apart": {"BF3*": "F to 1 W (×3); B to 3 W", "F*": "F to 2 W", "BF2*": "B to 2 W; F to 1 W"}, "along_the_path": {"before": {"eV_against_the_top_on_the_structures_mesh": -0.34, "parting_F1–B2_Å": 1.43, "bonded": "F to 1 W (×3); B to 3 W"}, "top": {"eV_against_the_top_on_the_structures_mesh": 0.0, "parting_F1–B2_Å": 2.0, "bonded": "F to 1 W (×2); B to 2 W"}, "after": {"eV_against_the_top_on_the_structures_mesh": -0.1, "parting_F1–B2_Å": 2.7, "bonded": "F to 1 W (×2); B to 2 W"}}, "at_the_top": {"bonds_to_the_slab_Å": {"F1–W(s)": [2.0], "B2–W(s)": [2.35, 2.63], "F4–W(s)": [2.34]}, "own_bonds_Å": {"B2–F3": 1.33, "B2–F4": 1.41}, "bader_charge_e": -1.01, "bader_charges_e": {"F1": -0.69, "B2": 1.35, "F3": -0.83, "F4": -0.84}, "work_function_eV": {"clean": 5.02, "with_it": 5.35}, "d_band_centre_of_the_bonded_atoms_when_clean_eV": 0.0, "largest_move_of_a_slab_atom_Å": 0.16, "wavenumbers_cm-1": "247i 84 102 110 136 218 237 324 487 549 898 1207", "structure_Å": "F1 0.00 0.00 2.14; B2 -1.90 -0.61 2.04; F3 -2.36 0.08 3.09; F4 -1.61 -1.96 2.35; W(s) 0.01 0.29 0.16; W(s) -1.83 -2.34 0.06; W(s) -2.74 0.24 0.02"}}, "notes": ["No barrier was sought between the gas and its adsorbed state."], "run_times": ["a search for a fragment's poses with the learned potential PET-MAD (68 atoms): 316 s on 16 vCPUs (Intel Xeon).", "a search for a step's saddles with the learned potential PET-MAD (68 atoms): 1,399 s on 16 vCPUs (Intel Xeon).", "rev-vdW-DF2 search for a saddle and its ends in our DFT code, with the learned potential PET-MAD choosing the steps, 2 runs (68 atoms): 585 to 2,839 s each on 16 vCPUs (AMD EPYC, Intel Xeon).", "rev-vdW-DF2 relaxation of a slab in our DFT code (64 atoms): 78 s on 16 vCPUs (Intel Xeon).", "rev-vdW-DF2 single point on a slab in our DFT code, with a search for lower electronic states, 3 runs (64 to 68 atoms): 35 to 337 s each on 16 vCPUs (AMD EPYC).", "r²SCAN+rVV10 single point on a slab in our DFT code, with a search for lower electronic states, 2 runs (64 to 68 atoms): 144 to 196 s each on 16 vCPUs (AMD EPYC, Intel Xeon).", "optB88-vdW single point on a slab in our DFT code, with a search for lower electronic states, 2 runs (64 to 68 atoms): 75 to 87 s each on 16 vCPUs (AMD EPYC, Intel Xeon).", "RPBE single point on a slab in our DFT code, with a search for lower electronic states, 2 runs (64 to 68 atoms): 36 to 68 s each on 16 vCPUs (AMD EPYC, Intel Xeon).", "searches for saddles and their ends with a learned potential, and not DFT (68 atoms): 6 s on one shared H100.", "rev-vdW-DF2 force constants of an adsorbate by finite differences in our DFT code (68 atoms): 606 s on 16 vCPUs (AMD EPYC)."]}